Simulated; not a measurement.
{"property": "adsorption energy", "adsorbate": "SiCl2", "adsorbate_name": "silicon dichloride", "adsorbate_formula": "Cl2Si", "surface": "Ir(111), with a quarter layer of O in fcc hollows (2×2)", "definition": "The energy of the slab with one adsorbate, less those of the relaxed clean slab and the free adsorbate, so that a negative one means binding. It has no zero-point, thermal or spin–orbit term.", "method": "Plane-wave PAW DFT, with a dipole correction and Gaussian smearing of 0.2 eV, extrapolated to none. r²SCAN+rVV10 relaxed the slabs at a cutoff of 570 eV with a shifted 2×2 mesh, and their energies are single points with a shifted 3×3 mesh. rev-vdW-DF2 and vdW-DF2 each relaxed the lowest structure and its references again, with no search of its own (so a looser form may be lower in it) and with the slab scaled to its own lattice, at 510 eV (570 for vdW-DF2). The free adsorbate is in a box, at Γ with 0.01 eV of smearing. The DFT code's cutoffs are the middle of a smooth edge, and its single points have its search for lower electronic states. The slab's runs have no spin.", "slab": "The slab was cut from the bulk crystal, with 4 atomic layers. The lowest 2 are held at the bulk's places. Its cell has 64 Ir and 4 O, and one adsorbate on one side, which is 0.98 per nm².", "search": "The learned potential PET-MAD with D3 and another learned potential proposed poses from 208 starts and 24 further moves. DFT took a few steps in 9 trials, and went on to relax 3. The search was for the whole molecule, and didn't look for its reactions, whose products may lie much lower. Starts were put in contact, so a barrier may lie between the gas and a structure here.", "known_errors": "This sort of face wasn't checked against measurements. On others r²SCAN+rVV10 mostly bound small adsorbates too strongly, with mean errors of 23% for atoms, radicals and CO on bare metals, 31% for other molecules there and 41% on bare conducting compounds. Against the RPA on its own structures, on Cu, Ru, Mo and TiN, r²SCAN+rVV10 bound molecules more strongly by 0.42 eV on average (44%, in 38 cases), and atoms and radicals by 0.45 eV (12%, in 17). rev-vdW-DF2 did so by 21% and 13%. In 70 random cases, two searches that were at least as thorough as this one differed by over 0.05 eV in five (by up to 1.2 eV, or about 50%), and in a sixth only one of them found a minimum with the molecule whole. So a lower structure is missed in a few per cent or more. In 25 cases, 1.3 to 2 times the area moved the energy by 0.02 eV on average (1%), and 0.19 at most. On ten metallic faces two more held layers moved CO's and O's energies by 0.06 eV on average (2%), and by 0.13 at most. ", "adsorption_energy_eV": {"r²SCAN+rVV10": -4.42, "rev-vdW-DF2": -3.83, "vdW-DF2": -2.82}, "agreement": "The 3 functionals agree on the sign. They span 1.60 eV, or 36% of r²SCAN+rVV10's value.", "in_r²SCAN+rVV10": {"geometry": {"about": "A bond here is a distance within 0.4 Å of the sum of two covalent radii, or 0.3 Å with H.", "binding": "Its Si is bonded to 1 Ir and 1 O of the surface; 1 of its Cl is bonded to 1 Ir of the surface. Within the slab 2 Ir–O bonds opened.", "bonds_to_the_surface": {"adsorbate Si (which had bonds to 2 Cl) to surface Ir (which had 1 O among its neighbours)": {"ang": [2.32], "bond_index_ICOBI": [0.64]}, "adsorbate Si (which had bonds to 2 Cl) to surface O (which had bonds to 3 Ir)": {"ang": [1.61], "bond_index_ICOBI": [0.85]}, "adsorbate Cl (which had bonds to 1 Si) to surface Ir": {"ang": [2.46], "bond_index_ICOBI": [0.3]}}, "height_of_its_lowest_Si_over_the_outermost_O_ang": 0.68, "its_most_changed_bonds_free_and_adsorbed_ang": {"Si–Cl": [[2.08, 2.19], [2.079, 2.032]]}, "angles_free_and_adsorbed_deg": {"at its bonded Si": [[101.5], [104.2]]}, "largest_move_in_the_slab_but_for_H_ang": {"O": 1.53}, "shortest_distance_to_its_periodic_images_ang": 7.95}, "parts_of_the_energy_eV": {"straining_the_slab": 2.32, "straining_the_adsorbate": 0.09, "joining_the_two_in_those_shapes": -6.83}, "rVV10's_term_within_the_whole_eV": -0.45, "bader_charges_e": {"net_on_the_adsorbate's_atoms": 1.39, "at_its_closest_bonds_before_and_after": {"surface Ir (which had 1 O among its neighbours)": [0.23, -0.61], "adsorbate Si (which had bonds to 2 Cl)": [1.51, 2.75], "surface O (which had bonds to 3 Ir)": [-0.83, -1.32], "adsorbate Cl (which had bonds to 1 Si)": [-0.76, -0.6]}}, "dipole_of_the_free_adsorbate_debye": 0.78, "work_function_clean_and_covered_eV": [5.76, 5.88], "d_band_centre_of_the_clean_site_from_the_fermi_level_eV": {"Ir": -2.51}, "vibrations": {"about": "Harmonic and unscaled. The slab is fixed but for atoms bonded to the adsorbate (unless 6.5 or more times as heavy as their partner), so some modes are partly the slab's. The zero-point change is with all of it fixed. The adsorbed list has only modes with over 12% of their kinetic energy on the adsorbate, so it may lack the Si–O stretching against the surface, in which mostly the slab's lighter atom moves. Modes against the surface are rough, and those under 100 cm⁻¹ aren't listed.", "free_per_cm": [509, 504, 197], "adsorbed_per_cm": [901, 577, 386, 295, 252, 214, 188, 126, 119, 100], "change_of_zero_point_energy_on_adsorption_eV": 0.08}, "other_relaxed_structures": [{"binding": "Its Si is bonded to 1 Ir and 1 O of the surface; 1 of its Cl is bonded to 1 Ir of the surface. Within the slab 2 Ir–O bonds opened.", "closest_bonds": ["adsorbate Si (which had bonds to 2 Cl) to surface Ir, 2.31 Å", "adsorbate Si (which had bonds to 2 Cl) to surface O (which had bonds to 3 Ir), 1.62 Å"], "energy_from_the_same_zero_eV": -4.34}], "structure": {"about": "In Å, from the slab's nearest atom, with z along the outward normal.", "cell_ang": [[10.844, 0.0, 0.0], [-5.422, 9.391, 0.0], [0.0, 0.0, 29.0]], "adsorbate": ["Si -1.16 1.12 0.10", "Cl -1.00 2.25 1.78", "Cl -2.92 -0.13 0.45"], "nearest_atoms_of_the_slab": ["O 0.00 0.00 0.00", "Ir -1.49 2.09 -1.99", "Ir -2.86 -0.29 -2.01", "Ir -0.09 -0.30 -2.03", "O -5.56 1.27 -0.79", "Ir 1.26 2.10 -2.09", "O -2.86 -3.40 -0.76", "Ir -4.18 2.13 -2.02", "Ir -5.58 -0.35 -2.01", "Ir -4.26 -2.61 -2.00", "Ir -1.45 -2.64 -2.02"]}}, "as_the_other_functionals_relaxed_it": {"rev-vdW-DF2": {"lattice_longer_by_percent": 0.6, "bond_from_its_Si_to_Ir_ang": 2.34}, "vdW-DF2": {"lattice_longer_by_percent": 4.0, "bond_from_its_Si_to_O_ang": 1.63}}, "orbital_levels_from_the_vacuum_eV": {"about": "An empty level within 1.2 eV of the vacuum is left out.", "r²SCAN+rVV10": {"free_adsorbate": {"highest_filled": -6.88, "lowest_empty": -3.58}}}, "runs_below": "They are those on the slab with its adsorbate, and any that ran out of memory. The references' had like inputs, and are left out with their warnings. The first steps were stopped after six on purpose, which the DFT code can call a failure.", "run_times": ["relaxations with a learned potential, and not DFT (71 atoms): 22 s on one shared H100.", "search for poses with the learned potential PET-MAD-S 1.6.0 and D3 (71 atoms): 934 s on 16 vCPUs (AMD EPYC).", "r²SCAN+rVV10 first steps from several poses in the DFT code, 3 runs (71 atoms): 246 to 1,384 s each on 8 vCPUs (AMD EPYC, Intel Xeon).", "r²SCAN+rVV10 relaxation (71 atoms): 288 s on 8 vCPUs (AMD EPYC).", "r²SCAN+rVV10 forces at displaced structures, for vibrations, in the DFT code (71 atoms): 2,060 s on 8 vCPUs (AMD EPYC).", "r²SCAN+rVV10 single point, 2 runs (71 atoms): 355 to 900 s each on 8 vCPUs (AMD EPYC).", "rev-vdW-DF2 relaxation (71 atoms): 168 s on 8 vCPUs (AMD EPYC).", "rev-vdW-DF2 single point (71 atoms): 132 s on 8 vCPUs (AMD EPYC).", "vdW-DF2 relaxation (71 atoms): 198 s on 8 vCPUs (AMD EPYC).", "vdW-DF2 single point (71 atoms): 58 s on 16 vCPUs (AMD EPYC)."]}